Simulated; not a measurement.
{"formula": "LaNiSn", "space_group": "Pnma", "property": "Mössbauer parameters", "of": {"nucleus": "119Sn"}, "method": {"name": "r²SCAN", "program": "dft", "known_error": "In our tests its isomer shifts missed 27 measured ones by 0.12 mm/s on average, and its splittings were typically a quarter off, and too large for tin(II)."}, "notes": ["The parameters are for atoms at rest. Velocities are for the γ ray of 23.87 keV. The splitting has the sign of eQVzz, for the excited level's tabulated quadrupole moment Q of −132 mb (Stone, IAEA, INDC(NDS)-0833, 2021).", "The isomer shift is against CaSnO₃ or SnO₂, from the density at the nucleus by a straight line that is fitted to the measured shifts of 27 sites. How well it ranks similar crystals hasn't been tested.", "Spin–orbit coupling is left out, which can move the gradients at and beside Sn. In our tests it moved some heavy elements' by next to nothing, and Bi's in Bi₂Se₃ by over half.", "Where the asymmetry is near 1, the signs and Vzz's axis say little."], "structure": {"cell": {"a": 7.856, "b": 4.747, "c": 7.216}, "sites": [["La", "4c", 0.0355, 0.25, 0.1859], ["Ni", "4c", 0.3293, 0.25, 0.9262], ["Sn", "4c", 0.1782, 0.25, 0.6045]], "relaxed_in": "r²SCAN", "starting_structure": "a calculated one from the Materials Project"}, "values": {"sites": {"Sn": {"isomer_shift_mm_per_s": 1.77, "quadrupole_splitting_mm_per_s": 0.28, "Vzz_1e21_V_per_m2": 2.95, "asymmetry": 0.99}}}, "ground_state": {"method": "r²SCAN", "program": "dft", "energy_above_hull_meV_per_atom": 3, "magnetic_order": "none"}, "notes_on_the_results": {"notes": ["At Sn the asymmetry is so near 1 that the quadrupole splitting and Vzz have no sign.", "By Löwdin's projections, Sn's valence shell holds 1.37 s and 3.07 p electrons, of which the p orbital along the axis of Vzz holds 1.03 electrons, and the two across it 1.02 each on average. These counts move charge from anions to cations, so they compare only between sites with like neighbours, and to about 0.03 electron. In our tests an imbalance of under 0.2 electron followed the gradient poorly. In a few test crystals an s electron was worth about +3.6 mm/s of shift, and a p electron −0.4."]}, "run_times": {"this_property": ["r²SCAN single point with electric field gradients, 2 runs (12 atoms): 13 s (350 k-points) and 21 s (672 k-points) on 16 vCPUs (AMD EPYC).", "r²SCAN single point (12 atoms, 350 k-points): 20 s on 16 vCPUs (AMD EPYC).", "Together these used 14 vCPU-minutes."]}}